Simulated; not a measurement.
{"formula": "Rb2Sb2OF10", "space_group": "P2_1/c", "property": "orbital make-up of the electronic states", "method": {"name": "r²SCAN, with Löwdin's projections of the states", "program": "our DFT code", "known_error": "In our tests on 61 crystals, our DFT code and VASP agreed within 0.05 eV on a centre and 1 point on a share nine times in ten, but another choice of orbitals often changes a share by 10 to 60% of itself, and typically moves a centre by 0.1 eV, or by 0.3 for an early metal's d and 0.7 for a metal's p."}, "notes": ["Our DFT code projects the states on free atoms' orbitals, made orthogonal by Löwdin's method, and our own script averages over energy, so counts and shares are approximate.", "A shell's centre is the mean energy of the middle 80% of its filled states, over all its element's atoms, and its marks are the means around their 10% and 90% points. Its count includes its share of the bonds, so a formally empty shell has one too.", "What a shell has below the lowest energy that is counted, as in the 2s bands of N, O and F, is left out, so its count can be short.", "Energies are from the valence-band top, and states are counted down to −12 eV, or −17 for Rb 4p and Sb 5s. A shell may have gaps between its marks, so its centre is a mean and needn't be a level. Weight in a distant band can pull a mark far out, and the centre too.", "The shares of the highest filled and the lowest empty state are means over any states that are degenerate with them. Those within 0.3 eV can differ, since a flatter band nearby can outweigh that state.", "The rest of the states lies in shells that aren't named, such as most elements' outer s, or in no orbital, as between the atoms. Most metals' empty p shells aren't projected on, so their neighbours' counts and shares take in part of that weight.", "These states are calculated without spin–orbit coupling, which would split Rb 4p and Sb 5p.", "The remaining notes are on the crystal's structure and ground state.", "The gap of a halide in r²SCAN is typically 25 to 35% too narrow, by our tests."], "values": {"filled_shells": {"Rb 4p": {"electrons_per_atom": 6.0, "centre_eV": -6.79, "lower_mark_eV": -7.0, "upper_mark_eV": -6.4}, "Sb 5s": {"electrons_per_atom": 0.6, "centre_eV": -7.45, "lower_mark_eV": -7.9, "upper_mark_eV": -6.5}, "Sb 5p": {"electrons_per_atom": 0.9, "centre_eV": -4.2, "lower_mark_eV": -4.8, "upper_mark_eV": -2.7}, "O 2p": {"electrons_per_atom": 5.1, "centre_eV": -1.15, "lower_mark_eV": -5.4, "upper_mark_eV": 0.0}, "F 2p": {"electrons_per_atom": 5.6, "centre_eV": -2.19, "lower_mark_eV": -4.6, "upper_mark_eV": -1.2}}, "shares_within_0.3_eV_of_the_valence_band_top_percent": {"O 2p": 78, "F 2p": 19, "Sb 5p": 1, "the rest": 1}, "shares_within_0.3_eV_of_the_conduction_band_bottom_percent": {"Sb 5s": 37, "F 2p": 26, "O 2p": 3, "the rest": 33}, "shares_of_the_highest_filled_state_percent": {"O 2p": 80, "F 2p": 18, "Sb 5p": 1, "the rest": 1}, "shares_of_the_lowest_empty_state_percent": {"Sb 5s": 34, "F 2p": 24, "O 2p": 3, "the rest": 39}}, "structure": {"cell": {"a": 7.993, "b": 15.183, "c": 10.815, "beta": 129.81}, "sites": [["Rb", "4e", 0.0393, 0.0438, 0.3334], ["Rb", "4e", 0.286, 0.1822, 0.0398], ["Sb", "4e", 0.1619, 0.7411, 0.9426], ["Sb", "4e", 0.4297, 0.5733, 0.6889], ["O", "4e", 0.1985, 0.6578, 0.5656], ["F", "4e", 0.0144, 0.682, 0.0043], ["F", "4e", 0.1111, 0.2107, 0.2391], ["F", "4e", 0.0987, 0.6416, 0.8115], ["F", "4e", 0.2611, 0.5017, 0.717], ["F", "4e", 0.287, 0.7022, 0.3612], ["F", "4e", 0.3155, 0.5044, 0.5014], ["F", "4e", 0.3413, 0.512, 0.1867], ["F", "4e", 0.381, 0.1333, 0.8319], ["F", "4e", 0.44, 0.1323, 0.6124], ["F", "4e", 0.4296, 0.6888, 0.1145]], "relaxed_in": "r²SCAN", "starting_structure": "a calculated one from the Materials Project"}, "ground_state": {"method": "r²SCAN", "program": "our DFT code", "energy_above_hull_meV_per_atom": 0, "magnetic_order": "none"}, "notes_on_the_results": {"notes": ["The highest energy at which Rb 4p holds most of the states is −6.37 eV, and the next band begins 1.75 eV above that."]}, "run_times": {"this_property": ["Our DFT code, r²SCAN single point with density of states (60 atoms, 36 k-points, 196-point k-mesh for the density of states): 4.6 min on 16 vCPUs (AMD EPYC)."]}}